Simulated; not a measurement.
{"formula": "BaP", "space_group": "P-62m", "property": "second-order optical susceptibility", "method": {"name": "r²SCAN perturbation theory to third order, for the electrons at low frequency with the ions held, on the structure from r²SCAN+rVV10", "program": "The DFT code, with our own scripts for the figures over directions", "known_error": "In our tests on CdTe, ZnGeP₂, GaAs and ZnO, whose gaps in r²SCAN are under 1.5 eV, the largest entries were 1.2, 1.2, 1.35 and 3.2 times those measured with infrared light (ZnO's by Zu et al., arXiv:2304.14532), and a smaller entry was far rougher."}, "notes": ["The response has local fields but no excitons, and keeps r²SCAN's own gap, which is about 0.9 eV on its k-mesh, though a mesh can miss the band edges.", "d is half of χ⁽²⁾, in Voigt's notation with x along a and z along c. Symmetry, and Kleinman's at low frequency, gives the entries that aren't listed, and all change sign in the inverted crystal.", "A powder's d is Kurtz and Perry's root mean square over orientations, which ignores phase matching. The largest d is a size, without its sign.", "Miller's ratio is the powder's d over the cube of the mean linear susceptibility."], "caution": "The crystal's structure or ground state is in some doubt; see the notes after the results.", "values": {"powder_d_pm_per_V": 0.49, "largest_d_with_pump_and_harmonic_polarised_alike_pm_per_V": 0.71, "light_polarised_for_that_d": "along a", "d_pm_per_V": {"d11": -0.71}, "refractive_indices_for_light_polarised": {"across c": 2.54, "along c": 2.919}, "miller_ratio_pm_per_V": 0.002}, "structure": {"cell": {"a": 8.471, "c": 6.382}, "sites": [["Ba", "3f", 0.3006, 0, 0], ["Ba", "3g", 0.6375, 0, 0.5], ["P", "2e", 0, 0, 0.3252], ["P", "4h", "1/3", "2/3", 0.1799]], "relaxed_in": "r²SCAN+rVV10", "starting_structure": "a calculated one from the Open Quantum Materials Database"}, "ground_state": {"method": "r²SCAN+rVV10", "program": "dft", "energy_above_hull_meV_per_atom": 3, "magnetic_order": "none"}, "notes_on_the_results": {"notes": ["The remaining notes are on the crystal's structure and ground state.", "At its size, the gap in r²SCAN+rVV10 is typically 20 to 40% too narrow, by our tests, and can be under half the real one."]}, "run_times": {"this_property": ["r²SCAN DFPT Raman tensors and χ⁽²⁾ with their ground state (12 atoms, 36 k-points, 288-point k-mesh for the density and further k-points of its own for the field's response): 5.9 min on 16 vCPUs (AMD EPYC)."]}}